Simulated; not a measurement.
{"formula": "Ba3Ta2Se9", "space_group": "P2_1/c", "property": "relaxed structure and ground state", "method": {"name": "rev-vdW-DF2", "program": "VASP 6.6.1", "in_general": "The crystal is relaxed with density functional theory in VASP, a plane-wave PAW code, using rev-vdW-DF2, a nonlocal van der Waals functional, with spin. DFT starts from a learned potential's guess (PET-MAD or PET-OMat) where that lies near the starting structure, and from the starting structure too where the guess goes far. A few collinear magnetic orders are tried wherever a moment survives, and the relaxation keeps the starting symmetry unless such an order lowers it. All this is at 0 K, for perfectly ordered crystals, without zero-point energy, spin–orbit coupling or a Hubbard U. VASP gives the energies, forces and stresses, and our own optimiser moves the atoms and the cell, with the stress corrected for the finite cutoff."}, "values": {"volume_Å3_per_atom": 28.24, "density_g_per_cm3": 6.24, "formation_energy_eV_per_atom": -1.323, "band_gap_eV": 1.16, "least_direct_gap_eV": 1.16, "magnetic_order": "none"}, "structure": {"cell": {"a": 7.332, "b": 12.376, "c": 17.573, "beta": 97.33}, "sites": [["Ba", "4e", 0.2386, 0.0884, 0.0835], ["Ba", "4e", 0.2501, 0.064, 0.4171], ["Ba", "4e", 0.2564, 0.7475, 0.7483], ["Ta", "4e", 0.2152, 0.0636, 0.8504], ["Ta", "4e", 0.2766, 0.0654, 0.6524], ["Se", "4e", -0.003, 0.0246, 0.2524], ["Se", "4e", 0.0142, 0.6514, 0.5814], ["Se", "4e", 0.0053, 0.193, 0.6167], ["Se", "4e", 0.1946, 0.5868, 0.0683], ["Se", "4e", 0.2403, 0.2303, 0.7522], ["Se", "4e", 0.3176, 0.5797, 0.4383], ["Se", "4e", 0.4635, 0.2097, 0.8813], ["Se", "4e", 0.5029, 0.5138, 0.256], ["Se", "4e", 0.4897, 0.162, 0.5802]], "relaxed_in": "rev-vdW-DF2", "starting_structure": "a measured one from the Crystallography Open Database", "before_relaxation": {"space_group": "P2_1/c", "cell": {"a": 7.358, "b": 12.374, "c": 17.593, "beta": 97.36}, "sites": [["Ba", "4e", 0.2377, 0.0887, 0.084], ["Ba", "4e", 0.2449, 0.0703, 0.4203], ["Ba", "4e", 0.246, 0.7416, 0.7472], ["Ta", "4e", 0.2196, 0.0565, 0.8505], ["Ta", "4e", 0.2747, 0.0656, 0.6539], ["Se", "4e", 0.0017, 0.025, 0.2511], ["Se", "4e", 0.0022, 0.6521, 0.582], ["Se", "4e", 0.0106, 0.1902, 0.6153], ["Se", "4e", 0.2022, 0.5868, 0.0711], ["Se", "4e", 0.256, 0.2295, 0.7588], ["Se", "4e", 0.3127, 0.5838, 0.4398], ["Se", "4e", 0.4675, 0.2045, 0.8821], ["Se", "4e", 0.4916, 0.5177, 0.2596], ["Se", "4e", 0.4952, 0.1578, 0.585]]}}, "measured": ["Measured at an unlisted temperature: a = 7.358 Å, b = 12.374 Å, c = 17.593 Å and β = 97.36° (Chung and Lee, Inorganic Chemistry, 2013; COD 4337480). The relaxed volume is 0.4% smaller. In the measured cell, the relaxed fractional coordinates put every atom within 0.16 Å of its measured place. One Se atom's nearest Se in the measured crystal lies at 2.95 Å, and in the relaxed one those two lie 2.79 Å apart. Either the calculation or the measurement may be at fault, since published coordinates are often much less sure than the cell."], "notes_on_the_results": {"notes": ["Relaxed Ba₃Ta₂Se₉: space group P2_1/c, 56 atoms in the primitive cell, 28.24 Å³ per atom, 6.24 g/cm³", "Neighbours: Ba1 has 10 Se at 3.29 to 4.05 Å [2 more Se at 4.29 to 4.37 Å]. Ba2 has 11 Se at 3.27 to 4.06 Å [1 more Se at 4.44 Å]. Ba3 has 12 Se at 3.29 to 3.94 Å [distorted BaSe₁₂ anticuboctahedron]. Ta1 and Ta2 have 6 Se at 2.41 to 3.00 Å [TaSe₆ octahedron, uneven bonds, angles 60 to 105°]. Se1 and Se8 have 2 Ta (1 at 2.48 to 2.50 and 1 at 2.99 to 3.00 Å) and 4 Ba at 3.27 to 3.87 Å. Se2 has 1 Ta at 2.44 Å and 4 Ba (3 at 3.33 to 3.44 and 1 at 4.02 Å). Se3 has 1 Ta at 2.55 Å, 1 Se at 2.79 Å (Ta–Se–Se 61°) and 3 Ba (1 at 3.29, 1 at 3.31 and 1 at 3.70 Å). Se4 and Se6 have 1 Ta at 2.41 to 2.42 Å and 4 Ba (2 at 3.31 to 3.40 and 2 at 3.75 to 4.06 Å). Se5 has 2 Se at 2.64 and 2.79 Å, 2 Ta at 2.71 and 2.73 Å and 4 Ba at 3.65 to 3.85 Å. Se7 has 1 Ta at 2.57 Å, 1 Se at 2.64 Å (Ta–Se–Se 63°) and 2 Ba at 3.29 and 3.31 Å. Se9 has 1 Ta at 2.45 Å and 4 Ba at 3.38 to 3.60 Å. The shortest Ta–Ta distance is 3.57 Å.", "DFT ends in this structure both from the starting structure and from a learned potential's guess.", "Formation energy: −1.323 eV per atom, from bcc Ba (space group Im-3m), bcc Ta (space group Im-3m) and trigonal Se (space group P3_121).", "Magnetism: no moments survive from a start with parallel spins.", "Band gap (rev-vdW-DF2): 1.16 eV, direct, at Γ."]}, "run_times": {"this_calculation": ["The learned potential PET-MAD, first guess at the structure, which DFT may not use (56 atoms): 14 s on 4 vCPUs (AMD EPYC).", "VASP, rev-vdW-DF2 single point, 3 runs (56 atoms): from 8.9 min (4 k-points, spin-polarised, light settings) to 21 min (16 k-points) on 32 vCPUs, summing to 46 min.", "The learned potential PET-OMat, finite-difference Hessian to precondition DFT's relaxation, 2 runs (56 atoms): 18 s each on 4 vCPUs (AMD EPYC).", "VASP, rev-vdW-DF2 relaxation, 2 runs (56 atoms, 4 k-points, 5 steps): 34 to 46 min each on 32 vCPUs.", "VASP, rev-vdW-DF2 single point with band energies (56 atoms, 8 k-points, bands at 66 k-points): 59 min on 32 vCPUs (Intel Xeon).", "Together these used 98 vCPU-hours."]}}